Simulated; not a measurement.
{"formula": "HfAu4Ga", "space_group": "Cmmm", "property": "optical response and colour of a metal", "method": {"name": "r²SCAN", "program": "dft", "known_error": "In our tests on 21 metals, its reflectance near 633 nm missed the measured one by 4 percentage points in the median, but by 19 to 28 in copper, TiN and AuAl₂, and in an earlier test by 38 in VN."}, "notes": ["The spectrum is that of independent particles, without local fields or spin–orbit coupling. The free electrons' damping isn't calculated, but taken as 0.1 eV. The transitions between bands are smeared by 0.1 eV, and their lifetimes, which would smooth peaks and dips, are left out.", "A reflectance is a flat surface's at normal incidence, and the colour is that of its mirror reflection in daylight. They and ε are means over polarisations. The film is free-standing and has that mean ε, and the sunlight is AM1.5G. The sphere is far smaller than the wavelength, and a value for a range is a mean over photon energy. The dip is the lowest clear local minimum from 390 to 750 nm, and its place is only rough.", "r²SCAN puts the filled d bands of Au too high, so any transitions from them begin too low, in a true metal by some tenths of an eV.", "The lowest plasmon is taken as the first energy at which ε₁ rises through zero with an ε₂ under 2, or under 5 if that zero is sharp. The strongest peak of energy loss can lie far higher. Over 8 eV ε₁ often grazes zero, so the plasmon can be many eV wide, and another zero could have counted. Its energy hasn't been tested against measurement."], "structure": {"cell": {"a": 4.935, "b": 8.7, "c": 4.932}, "sites": [["Hf", "2a", 0, 0, 0], ["Au", "4i", 0, 0.3348, 0], ["Au", "4j", 0, 0.1634, 0.5], ["Ga", "2c", 0.5, 0, 0.5]], "relaxed_in": "r²SCAN", "starting_structure": "a calculated one from the Alexandria database"}, "values": {"unscreened_plasma_energy_of_free_electrons_eV": 4.52, "least_unscreened_plasma_energy_over_polarisations_eV": 3.38, "polarisation_of_plasmon_and_onset": "along a", "lowest_plasmon_eV": 11.85, "interband_onset_eV": null, "reflectance_percent": {"450 nm": 54, "550 nm": 52, "633 nm": 49, "650 nm": 49}, "permittivity_at_633_nm": {"ε1": 6.6, "ε2": 20}, "dip_in_reflectance": {"wavelength_nm": 660, "reflectance_percent": 49}, "interband_ε2": {"0.5 eV": 26, "0.75 eV": 28, "1 eV": 28, "1.25 eV": 32, "1.5 eV": 26, "2 eV": 20, "3 eV": 18, "5 eV": 9.6}, "colour_CIELAB": {"L*": 77, "a*": -1, "b*": -2, "C*": 2}, "sunlight_absorbed_by_an_opaque_piece_percent": 44, "daylight_through_a_10_nm_film_percent": 20, "width_of_hyperbolic_range_eV": 0.0, "absorption_of_a_small_sphere_in_water_um2_per_um3": {"400 to 700 nm": 12, "700 to 1350 nm": 5.2}, "mean_interband_ε2_from_800_to_2500_nm": 29}, "ground_state": {"method": "r²SCAN", "program": "dft", "energy_above_hull_meV_per_atom": 40, "magnetic_order": "none"}, "notes_on_the_results": {"notes": ["The free electrons' plasma energy is 4.52 eV (5.1 along a, 3.4 along b and 4.9 along c). The plasmon is given for light polarised along a, where the crystal conducts best. That polarisation's ε₁ first rises through zero at 1.14 eV, but with an ε₂ of 26 that is too damped to count as a plasmon. The lowest zero that is sharp, or has little loss, is the plasmon at 11.85 eV.", "Up to 8 eV, the mean ε₂ of the transitions between bands has a local peak of 32 at 1.3 eV. For light polarised along a, the ε₂ of the transitions between bands is already over 1 at 0.3 eV, the lowest energy that is looked at, so no onset is given. A clear window, in which it stays under 1 just above the plasmon, is looked for only where the plasmon lies under 5 eV.", "At 633 nm, by axis, ε is 6.7 + 15i along a, 6.8 + 26i along b and 6.2 + 19i along c. Depending on the polarisation, it reflects 44% along a, 54% along b and 49% along c, a contrast of 11 points by the unrounded values.", "The absorption of a small sphere of it in water has no strong, clear peak between 0.5 and 5 eV, but rises to 48 μm² per μm³ by 5 eV. The sphere's plasmon needs ε₁ near −3.5 and a small ε₂.", "From 4.60 eV to 5.67 eV, ε₁ is negative for one polarisation and positive for another, and that is the widest of several such stretches. But to count as hyperbolic it has to be larger in size than ε₂ in both, and no such range is 0.05 eV wide. Within that stretch it comes nearest at 5.36 eV, where ε is −1.1 + 8.8i along a, 2.2 + 9.4i along b and −2.1 + 7.5i along c.", "The remaining notes are on the crystal's structure and ground state.", "The crystal's relaxation began in space group C2/m with 6 atoms in the primitive cell, and ended within 0.03 Å of the higher symmetry of space group Cmmm."]}, "run_times": {"this_property": ["r²SCAN single point with independent-particle optics (6 atoms, 560 k-points, 280-point k-mesh for the optics, 95 bands, k·p interpolation between the k-points): 54 s on 4 vCPUs (AMD EPYC)."]}}